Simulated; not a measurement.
{"property": "capture of carriers at a defect's level", "host": "α-Al₂O₃", "formula": "Al2O3", "space_group": "R-3c", "defect": "C on a site of O next to Ga on a site of Al", "symbol": "C_O–Ga_Al", "level": "(+3/+2)", "series": ["Capture at the levels of C_O–Ga_Al in α-Al₂O₃", "Capture at the (+3/+2) level of C_O in α-Al₂O₃, alone and with a neighbouring defect", "Capture at the (+3/+2) level of Ga_Al in α-Al₂O₃, alone and with a neighbouring defect"], "method": "Every value is calculated by DFT, and not measured, in our plane-wave PAW DFT code. Each is under its method's name: the screened hybrid HSE06; DD-r²SCAN, which is r²SCAN with a share of 1/ε∞ = 0.322 of unscreened exact exchange; the middle-range hybrid HISS; or plain r²SCAN, whose gap is too narrow. The cell has 190 sites, on r²SCAN's lattice, with one mean-value k-point and smooth cutoffs centred on 510 eV (HSE06 and HISS) and 540 eV (DD-r²SCAN and r²SCAN). Each charge's start came from a search of many sites, shapes and spins in r²SCAN and HSE06, on an earlier build. HSE06 relaxed those starts. To find two states that a downhill path joins, one charge's structure is then given the other charge and relaxed. Each method relaxed both states at those spins, and followed each along the line through the minima, with closed shells kept unpolarised. Lower electronic states were searched for at both minima's structures, and not at the other points. The points take a looser SCF tolerance than the default, which moved a test's energy by under 0.2 meV. Where the carrier leaves its orbital on the defect, the difference of the two curves is extended as a straight line. Levels have Kumagai and Oba's correction (Phys. Rev. B 89, 195205), and count from that method's own band edges. The ions beyond the cell are added, as a second vibration that a point charge displaces, to the relaxation energies, Huang–Rhys factors, light, barriers and cross-sections. Cross-sections follow Alkauskas, Yan and Van de Walle (Phys. Rev. B 90, 075202), on each method's anharmonic curves. All take HSE06's electron–phonon coupling with the bands within 26 meV of the edge, uncorrected for the cell's charge, and a point charge's Sommerfeld factor at HSE06's harmonic mean mass. That analysis is by our own code. There is no spin–orbit coupling, dispersion term, vibrational entropy or narrowing of the gap by vibrations.", "lab_check": {"result": "This kind missed most of the marks that were set before it was compared with measurements. Only its levels passed. The figures are HSE06's, mostly for Si, Ge and GaN, and no gate oxide or silicon nitride was checked.", "levels": "Passed in HSE06 and DD-r²SCAN, and missed in the other two. 55 of 57 were found, and missed by 0.13 eV on average (10% of the gap), and by up to 0.67. DD-r²SCAN's missed by 0.13, HISS's by 0.18 and r²SCAN's by 0.28. Differences within a host missed by 0.14 eV, which is 90% of their mean size, though those over 0.2 eV had the right sign in 93% of pairs. The only three in oxides (Ga₂O₃ and ZnO) were all about 0.4 eV too shallow (34 to 71% of their depth). HSE06's gaps of GaN and AlN are 8% too narrow, and the other hybrids' 5 to 16% too wide. Oxides' gaps may be further off.", "relaxation_energies": "Missed. 20 were too large by 0.17 eV on average (53% of the measured mean), as an offset and not a factor, and the other hybrids' were larger still. In GaN about 0.07 eV of that comes from how the measured ones are defined. Changes within a host were good to 28%, and those over 0.1 eV had the right sign in 96% of pairs. Ten phonon energies were 37% too low, largely as they leave out the ions beyond the cell.", "light": "Missed. All 16 energies were too low, by 0.45 eV on average (17%; DD-r²SCAN's missed by 12% and HISS's by 11%) and by up to 1.3 in ZnO, though changes over 0.2 eV within a host all had the right sign. Ten widths in GaN were within 11% on average, but their order was unreliable.", "cross_sections": "Missed badly. 30 of 44 got a value. The 16 that release under three times their relaxation energy were off by a median factor of 10, and by up to 10⁵. The other 14 were off by a median factor of about 6,000, and by up to 10¹⁰ or more, nearly all too low, as were all 7 at attractive centres.", "barriers": "Missed. The cross-sections' own had a value for only 11, which missed by 0.02 eV on average, or as much as their size. Of the 16 classical barriers on the curves, 8 were under 0.1 eV, and the rest were 0.12 to 2.3 eV. So a high barrier or a small cross-section here doesn't show that the real capture is slow."}, "known_error": "A random sample, of 69 levels of 25 defects, was repeated in HSE06 in a cell about twice as large, at one k-point. In gaps over 2 eV the levels moved by 0.3% of the gap on average, the relaxation energies by 1.5% of their mean and the barriers by 5% of theirs. In narrower gaps those were 1.3%, 7% and 27%, the last mostly in a few cases. Cross-sections typically moved under twofold, but at worst by over 10⁵ (in Ge). By the later, fuller set of those repeats, about one in nine distances between the minima, and one in seven Huang–Rhys factors, moved by 10% or more. Searching 26 crossings in all coordinates changed their barriers by about 20% of their mean, and lowered 5 by over 0.1 eV. In a small cell, VASP's HSE06 repeated 172 sums of the two relaxation energies to 0.3% of their mean in the wider gaps, and to 0.5% in the narrower. In one more it ended in another electronic state, and was 55% higher. A barrier that rests on an extended curve is rough. Searching 61 defects again, with three times the random moves, found a lower state at 7 of their 183 stable charges (4%).", "definitions": "Q is the mass-weighted distance along the straight line from the higher charge's minimum (x = 0) to the lower's (x = 1). A charge's relaxation energy is its energy at the other's structure above its own minimum. Its phonon energy is from the cell's curvature along Q about that minimum, and its Huang–Rhys factor counts the phonons in its relaxation. A barrier on the curves is the least classical energy at which the two states meet, with the carrier at its band's edge. Tunnelling or a crossing off the line can make a real activation energy far lower, and a repulsive centre's field adds to it. Marcus's is (released − λ)²/4λ, for the mean relaxation energy λ, where the two are within twofold. A capture is inverted if it releases more than the final charge's relaxation energy. Light's energies are vertical ones, between the level and that band's edge. They're given where they lie in the gap and both charges keep the carrier on the defect, and don't show that it glows. A width is at half height, for a Gaussian. It takes one vibration along the line for all those in the cell, and so is narrower than they would give wherever soft and stiff ones both take part. A cross-section is for direct capture by many phonons alone, into one final structure, and is the coefficient over √(3kT/m), with the density-of-states mass. It leaves out capture through excited or hydrogen-like states, other vibrations, Auger capture and light, so a real one can be far larger. The carrier is taken to be in its band, though many oxides trap holes by themselves. A host's atom between the sites, with an empty site beside it, has sometimes just swung aside by about 1 Å, with its bonds whole. A small v is a vacancy.", "notes_with_values_in_HSE06_unless_they_name_another_method": ["Some of these results are doubtful; see the notes after them."], "band_gap_eV": {"HSE06": 8.11, "DD-r²SCAN": 10.15, "HISS": 9.45, "r²SCAN": 7.15}, "level_above_valence_band_eV": {"HSE06": 2.11, "DD-r²SCAN": 3.25, "HISS": 2.76, "r²SCAN": 1.34}, "distance_between_the_minima_u½Å": {"HSE06": 1.63, "DD-r²SCAN": 1.69, "HISS": 1.68, "r²SCAN": 1.62}, "longest_move_of_an_atom_Å": {"HSE06": 0.18, "DD-r²SCAN": 0.19, "HISS": 0.18, "r²SCAN": 0.19}, "part_of_each_relaxation_energy_from_ions_beyond_the_cell_eV": 0.39, "states": [{"charge": 3, "net_spin_μB": 1, "structure_in_HSE06": "One C lies between the sites, with 2 O at 1.40 to 1.41 Å, 1 Ga at 2.13 Å and 1 Al at 2.16 Å. One Ga lies on a 6-fold site of Al, with 5 O at 1.91 to 2.05 Å and 1 C at 2.13 Å. A 4-fold site of O is empty, 1.26 Å from the C and 1.95 Å from the Ga. Those two atoms are 2.13 Å apart. Of the host's other atoms, these have drawn apart: O–Al from 1.97 to 2.71 Å.", "relaxation_energy_eV": {"HSE06": 1.58, "DD-r²SCAN": 1.73, "HISS": 1.73, "r²SCAN": 1.48}, "phonon_energy_meV": {"HSE06": 63, "DD-r²SCAN": 64, "HISS": 64, "r²SCAN": 62}, "Huang_Rhys_factor": {"HSE06": 23.0, "DD-r²SCAN": 25.0, "HISS": 24.0, "r²SCAN": 21.0}}, {"charge": 2, "net_spin_μB": 0, "structure_in_HSE06": "One C lies between the sites, with 2 O at 1.49 to 1.53 Å, 1 Ga at 1.98 Å and 2 Al at 2.05 to 2.13 Å. One Ga lies on a 6-fold site of Al, with 5 O at 1.92 to 2.12 Å and 1 C at 1.98 Å. A 4-fold site of O is empty, 1.08 Å from the C and 1.91 Å from the Ga. Those two atoms are 1.98 Å apart. Of the host's other atoms, these have drawn apart: O–Al from 1.97 to 2.66 Å.", "relaxation_energy_eV": {"HSE06": 1.64, "DD-r²SCAN": 1.76, "HISS": 1.76, "r²SCAN": 1.6}, "phonon_energy_meV": {"HSE06": 62, "DD-r²SCAN": 63, "HISS": 63, "r²SCAN": 61}, "Huang_Rhys_factor": {"HSE06": 24.0, "DD-r²SCAN": 25.0, "HISS": 25.0, "r²SCAN": 23.0}}], "electron_capture": {"reaction": "C_O–Ga_Al(+3) + e⁻ → C_O–Ga_Al(+2)", "centre": "attractive", "energy_released_eV": {"HSE06": 6.0, "DD-r²SCAN": 6.9, "HISS": 6.69, "r²SCAN": 5.81}, "barrier_on_the_curves_eV": {"HSE06": "over 2.5", "DD-r²SCAN": "over 2.5", "HISS": "over 2.5", "r²SCAN": "over 2.5"}, "Marcus's_barrier_eV": {"HSE06": "over 2.5", "DD-r²SCAN": "over 2.5", "HISS": "over 2.5", "r²SCAN": "over 2.5"}, "emitted_light_eV": {"HSE06": 4.36, "DD-r²SCAN": 5.14, "HISS": 4.93, "r²SCAN": 4.21}, "its_width_at_0_K_eV": {"HSE06": 0.82, "DD-r²SCAN": 0.84, "HISS": 0.84, "r²SCAN": 0.81}, "absorbed_light_that_frees_the_carrier_eV": {"HSE06": 7.58, "DD-r²SCAN": 8.63, "HISS": 8.42}, "doubts_on_the_cross_section": "In HSE06 the capture releases over three times its relaxation energy, where one vibration gives far too little, and other routes usually take over. An attractive centre often captures much faster through its hydrogen-like states.", "direct_multiphonon_cross_section_at_300_K_cm²": {"HSE06": "under 1e-24", "DD-r²SCAN": "under 1e-24", "HISS": "under 1e-24", "r²SCAN": "under 1e-24"}, "in_HSE06": {"coupling_eV_per_u½Å": 0.034, "coupling_taken_at": "C_O–Ga_Al(+2)", "Sommerfeld_factor_at_300_K": 30.0}}, "hole_capture": {"reaction": "C_O–Ga_Al(+2) + h⁺ → C_O–Ga_Al(+3)", "centre": "repulsive", "energy_released_eV": {"HSE06": 2.11, "DD-r²SCAN": 3.25, "HISS": 2.76, "r²SCAN": 1.34}, "barrier_on_the_curves_eV": {"HSE06": 0.05, "r²SCAN": 0.0}, "Marcus's_barrier_eV": {"HSE06": 0.04, "DD-r²SCAN": 0.32, "HISS": 0.15, "r²SCAN": 0.01}, "emitted_light_eV": {"HSE06": 0.54, "DD-r²SCAN": 1.52, "HISS": 1.03}, "its_width_at_0_K_eV": {"DD-r²SCAN": 0.82, "HISS": 0.82}, "absorbed_light_that_frees_the_carrier_eV": {"HSE06": 3.75, "DD-r²SCAN": 5.01, "HISS": 4.52, "r²SCAN": 2.94}, "doubts_on_the_cross_section": "With the coupling at C_O–Ga_Al(+2) instead, HSE06 gives 2.2e-23 cm². A point charge overstates the repulsion of so heavy or weakly screened a carrier.", "direct_multiphonon_cross_section_at_300_K_cm²": {"HSE06": 3.8e-21, "DD-r²SCAN": 1.3e-23, "HISS": 4.2e-22, "r²SCAN": 8.9e-21}, "its_range_among_the_hybrids_in_decades": 2.5, "in_HSE06": {"coupling_eV_per_u½Å": 0.017, "coupling_taken_at": "C_O–Ga_Al(+3)", "Sommerfeld_factor_at_300_K": 5.9e-06, "coefficient_at_300_K_cm³_per_s": 3e-14, "cross_section_cm²": {"150 K": 9.1e-23, "450 K": 2.3e-20}, "its_activation_energy_near_300_K_eV": 0.12}}, "agreement_between_methods": {"the_level_lies": {"in the gap's lower half": "HSE06, DD-r²SCAN, HISS and r²SCAN"}, "the_lower_barrier_on_the_curves_is": {"the hole's": "HSE06, DD-r²SCAN, HISS and r²SCAN"}, "the_electron's_capture_is": {"inverted": "HSE06, DD-r²SCAN, HISS and r²SCAN"}, "the_hole's_capture_is": {"inverted": "HSE06, DD-r²SCAN and HISS", "not inverted": "r²SCAN"}, "range_of_λ_among_the_hybrids_as_percent_of_its_mean": 8}, "atoms_in_HSE06": {"orbital_that_takes_the_carrier": "By Löwdin's projections at x = 0.5 and one k-point, which can make like atoms differ, it has 52% on C1 (mostly p), 8% on O1 (mostly p), 6% on O2 (mostly p), 6% on Ga1 (mostly p) and 5% on O4 (mostly p), and 0% on the half of the atoms that is furthest from the defect.", "bonds_and_near_distances_that_change_most_Å_from_+3_to_+2": ["Al2–C1 2.279 → 2.135", "C1–Ga1 2.126 → 1.983", "O2–C1 1.411 → 1.526", "O1–Al5 2.213 → 2.105", "Al1–C1 2.160 → 2.054", "O1–C1 1.395 → 1.495"], "columns": "atom | place at x = 0, in Å from the defect's middle | move to x = 1, in Å | moments at x = 0 and 1, in μB | Bader charges likewise", "nearest_atoms": ["C1 | -0.12 0.09 0.96 | -0.10 -0.06 -0.14 | 0.47 0.00 | 0.38 -0.29", "Ga1 | 0.94 0.03 -0.89 | 0.01 0.00 0.09 | 0.06 0.00 | 1.95 1.89", "O1 | 0.01 -1.04 1.76 | 0.01 -0.07 -0.02 | 0.10 0.00 | -1.46 -1.44", "O2 | 0.05 1.17 1.85 | -0.03 -0.01 -0.04 | 0.09 0.00 | -1.45 -1.44", "O3 | 1.82 -1.46 -0.08 | 0.05 -0.04 -0.01 | 0.03 0.00 | -1.61 -1.63", "O4 | 1.68 1.61 -0.11 | 0.04 0.04 -0.01 | 0.05 0.00 | -1.61 -1.64", "O5 | 2.33 -0.03 -2.27 | 0.00 0.01 0.02 | 0.00 0.00 | -1.64 -1.64", "O6 | 0.10 1.27 -2.22 | 0.01 0.00 -0.01 | 0.00 0.00 | -1.64 -1.65", "O7 | 0.06 -1.27 -2.21 | 0.01 -0.01 -0.01 | 0.00 0.00 | -1.64 -1.66", "Al1 | -1.71 1.54 0.81 | 0.02 -0.08 0.02 | 0.05 0.00 | 2.56 2.56", "Al2 | -1.78 -1.43 1.28 | 0.01 0.09 0.01 | 0.03 0.00 | 2.58 2.57", "Al3 | -1.61 -1.50 -1.54 | 0.02 0.01 0.02 | 0.00 0.00 | 2.57 2.58", "O8 | -0.84 -2.52 -0.07 | 0.00 -0.02 -0.03 | 0.00 0.00 | -1.72 -1.71", "Al4 | 0.96 0.00 3.12 | -0.04 0.00 -0.09 | 0.01 0.00 | 2.58 2.59", "O9 | -2.32 0.14 2.11 | -0.06 0.01 0.08 | 0.04 0.00 | -1.71 -1.73", "Al5 | 0.85 -2.79 0.70 | -0.02 0.03 0.01 | 0.01 0.00 | 2.59 2.59"]}, "curves_in_HSE06": {"columns": "x | Q in u½Å | the cell's energy in eV above its own minimum, of C_O–Ga_Al(+3) | of C_O–Ga_Al(+2). Brackets mark a point that the curve leaves out, as one charge's electrons are changing their state there or before it, and a dash one that wasn't obtained.", "points": ["-1.42 | -2.31 | 2.600 | 7.137", "-1.04 | -1.70 | 1.402 | 5.143", "-0.69 | -1.12 | 0.604 | 3.524", "-0.34 | -0.55 | 0.144 | 2.221", "0.00 | 0.00 | 0.000 | 1.242", "0.25 | 0.41 | 0.077 | 0.698", "0.50 | 0.81 | 0.306 | 0.310", "0.75 | 1.22 | 0.678 | 0.077", "1.00 | 1.63 | 1.184 | 0.000", "1.34 | 2.18 | 2.049 | 0.139", "1.70 | 2.77 | 3.150 | 0.597", "2.08 | 3.38 | (4.182) | 1.394", "2.48 | 4.04 | – | 2.591"]}, "host_crystal": {"primitive_cell_Å": ["-4.7596 0.0000 0.0000", "2.3798 -4.1219 0.0000", "-2.3798 1.3740 4.3321"], "supercell_matrix": [[-2, -3, -1], [0, 2, -1], [3, 0, -1]], "nearest_image_Å": 12.7, "means_over_directions_in_r²SCAN": {"optical_permittivity": 3.1, "static_permittivity": 10.1, "mean_longitudinal_optical_phonon_meV": 108}, "masses_of_one_band_and_valley_in_HSE06": {"electron": {"density_of_states": 0.38, "harmonic_mean": 0.38}, "hole": {"density_of_states": 2.1, "harmonic_mean": 0.9}}}, "notes_on_the_results": {"notes_with_values_in_HSE06_unless_they_name_another_method": ["In C_O–Ga_Al(+3), C has left its site.", "In C_O–Ga_Al(+2), C has left its site."]}, "run_times": ["HSE06 relaxation and search for lower electronic states in our DFT code, 3 runs (190 atoms): 19 to 22 s each on one H100.", "HSE06 in our DFT code: both charges' relaxations, the points of both curves, and the searches for lower electronic states (190 atoms): 152 s on one H100.", "HSE06 relaxation of the perfect supercell, and band edges in the primitive cell, in our DFT code (190 atoms): 22 s on one H200.", "HSE06 electron–phonon couplings with the band edges in our DFT code (190 atoms): 131 s on one H100.", "DD-r²SCAN in our DFT code: both charges' relaxations, the points of both curves, and the searches for lower electronic states (190 atoms): 178 s on one H100.", "DD-r²SCAN relaxation of the perfect supercell, and band edges in the primitive cell, in our DFT code (190 atoms): 14 s on one H200.", "HISS in our DFT code: both charges' relaxations, the points of both curves, and the searches for lower electronic states (190 atoms): 228 s on one H100.", "HISS relaxation of the perfect supercell, and band edges in the primitive cell, in our DFT code (190 atoms): 28 s on one H200.", "r²SCAN in our DFT code: both charges' relaxations, the points of both curves, and the searches for lower electronic states (190 atoms): 491 s on 32 vCPUs (Intel Xeon 6975P-C).", "r²SCAN relaxation of the perfect supercell, and band edges in the primitive cell, in our DFT code (190 atoms): 12 s on 32 vCPUs (AMD EPYC)."]}